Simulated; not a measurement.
{"material": "amorphous SiO₂/largely crystalline HfO₂ with an oxide layer of 75% Ta and 25% Ca", "family": "dipole layers between amorphous silica and largely crystalline hafnia", "design": {"dopant": "Ca", "codopant": "Ta", "share": 75}, "added_cations_1e14_per_cm2": {"Ca": 1.81, "Ta": 5.44}, "method": "Learned potentials made this structure. NEP89 quenched the two films, and PET-MAD relaxed them, and then, with every mass set to 25 u, melted the middle of the stack at 5000 K, held it at 3200 K for 4.5 ps, cooled it to 1400 K in 9 ps and then to 100 K, and relaxed it. r²SCAN at 500 eV (PAW, Γ point, dipole correction) then relaxed it for up to 12 steps, towards 0.12 eV/Å. Atoms tagged 0 stayed where the potentials put them, and those tagged 2 moved as one body. The undoped stacks' and crystalline oxides' values were calculated beforehand in the DFT code, with the same PAW files. A threshold shift is the vacuum step of a blank, which is the same stack with a layer of HfO₂, less this stack's.", "check_against_measurements": "This method missed its check: for six elements, differences between mean shifts were 0.32 V off, where 0.25 was allowed and predicting no change gives 0.44. That supports a large change's direction, and not its size. The other quantities are unchecked. No measured shift was compared for Ca.", "limits": "There is no silicon channel, gate metal or fixed charge, and the layer was put at the interface by hand. The potentials have no explicit long-range electrostatics. PET-MAD's energies favour large dipoles more than r²SCAN's do, so it probably exaggerates differences between layers. The slab's free faces can set its gap. The melt's height is fixed by an assumed volume for each oxide, which the added thickness mostly repeats.", "note": "This is one small glass. Its step scatters from glass to glass by 0.6 to 1.2 V, depending on the layer, so only the mean of many is a prediction. A state's shares are as the DFT code divides it among the atoms, and another division would give other shares.", "zero_of_the_shifts": "The blank only adds HfO₂ to HfO₂, which should shift nothing, yet its vacuum step lies 0.26 ± 0.05 V from that of the stack with no layer, for an unknown cause. So the zero of these shifts is unsure by about that much, and those from the blank were mostly more negative than the measured ones.", "threshold_shift_of_all_cells_V": {"mean": -0.268, "standard_error": 0.07, "cells": 128, "mean_from_the_stack_with_no_layer": -0.003}, "r2SCAN": {"vacuum_step_hafnia_less_silica_eV": -2.041, "slab_gap_eV": 3.72, "highest_filled_state_shares": {"O": 0.95, "Si": 0.04, "Hf": 0.0, "Ta": 0.0, "Ca": 0.01}, "lowest_empty_state_shares": {"O": 0.34, "Si": 0.01, "Hf": 0.11, "Ta": 0.55, "Ca": 0.0}, "threshold_shift_V": 0.626, "largest_force_left_eV_per_angstrom": 0.704, "dopants": {"Ca": {"effective_coordination_number": 4.27, "oxygen_bond_angstrom": 2.333, "share_of_its_oxygens_on_Si": 0.56, "share_of_its_oxygens_on_Hf": 0.22}, "Ta": {"effective_coordination_number": 5.08, "oxygen_bond_angstrom": 1.938, "share_of_its_oxygens_on_Si": 0.15, "share_of_its_oxygens_on_Hf": 0.67}}, "Si_O_Si_bridges": 46, "oxygens_on_one_Si": 5, "O_O_bonds": 0}, "structure_from_the_learned_potentials": {"cell_angstrom": [10.5, 10.5, 29.0], "elements": "O O O O O Si Si O Si Si Si O Si Si O O O Si O Si Si O O Si Si Si O O O O O Si O O O O O O O O Si O O O Si O O O O O O O O Si O O O Si Si O Si Si Si O Si O Si O O O O O Hf O O O Hf O Hf O O O O O O O Hf O O O Hf Hf O O O O Hf O O O O O O Hf Hf O Hf O Hf O O Hf O O Hf Hf O O Hf O Hf O Hf O Hf O Hf O O Hf O Hf O O Hf O O O O O O O Hf Hf O O O Ta Ta O O Ca Ca O O O O O Ta Ta O O Ta O O O O Ta O", "tags": "1010110000001111001011010011000100110011101000010101110010110100101101102112222212121122122122212121111111122221112221122112111222121212212112111111111111111111111111111", "positions_angstrom": [[10.238, 5.641, 11.541], [6.463, 9.793, 5.009], [8.148, 6.703, 11.97], [7.145, 3.904, 5.39], [7.985, 4.106, 11.441], [9.311, 0.893, 8.772], [5.062, 9.721, 5.847], [4.737, 3.018, 5.933], [2.286, 0.317, 5.927], [1.471, 7.931, 7.196], [6.609, 5.971, 8.282], [3.157, 4.156, 7.663], [1.062, 6.469, 11.194], [6.698, 6.629, 12.602], [1.263, 8.273, 8.744], [3.531, 2.872, 14.002], [5.326, 6.929, 7.908], [5.747, 4.28, 6.125], [2.007, 6.799, 12.461], [3.699, 2.698, 7.123], [0.734, 9.22, 9.916], [5.454, 3.491, 10.458], [3.79, 0.089, 5.291], [6.432, 3.814, 11.714], [8.681, 3.822, 5.958], [6.807, 9.943, 8.276], [9.935, 10.122, 9.586], [4.303, 9.424, 10.963], [4.597, 8.189, 5.737], [6.177, 4.528, 7.676], [0.676, 4.201, 8.302], [4.232, 2.606, 9.871], [8.748, 3.639, 7.578], [8.982, 10.395, 5.07], [3.836, 3.72, 17.847], [7.002, 5.957, 9.861], [1.889, 9.407, 6.638], [8.011, 6.479, 7.561], [9.708, 2.292, 9.512], [7.677, 0.755, 8.739], [2.13, 4.477, 8.956], [4.516, 2.015, 8.342], [1.808, 2.922, 16.106], [9.978, 0.842, 7.286], [9.97, 1.032, 5.67], [5.452, 10.163, 7.386], [8.366, 7.775, 5.247], [2.803, 3.396, 9.979], [2.732, 6.909, 6.943], [1.871, 10.269, 10.423], [0.962, 0.732, 5.063], [4.014, 1.402, 10.915], [4.454, 1.72, 16.07], [3.211, 0.059, 11.261], [9.45, 2.54, 5.311], [2.49, 1.681, 6.8], [5.771, 7.801, 11.961], [7.912, 9.303, 5.588], [5.896, 9.184, 11.103], [6.507, 9.081, 9.612], [9.066, 6.73, 6.302], [8.601, 5.535, 10.87], [4.341, 6.862, 6.598], [4.889, 5.607, 5.693], [6.797, 0.946, 13.079], [9.337, 5.275, 5.62], [9.724, 3.77, 8.81], [6.793, 10.342, 11.864], [0.046, 7.358, 6.632], [1.917, 5.826, 9.899], [9.27, 5.121, 9.472], [7.828, 9.237, 7.222], [9.528, 9.295, 22.451], [9.235, 4.253, 15.646], [1.28, 9.223, 17.246], [0.14, 0.545, 22.172], [6.859, 7.545, 23.542], [5.708, 2.295, 23.981], [4.268, 2.293, 22.462], [2.9, 9.287, 23.924], [2.647, 0.022, 15.401], [0.456, 5.796, 23.987], [6.909, 8.923, 19.776], [5.708, 5.798, 23.981], [9.872, 7.8, 18.228], [5.523, 8.288, 17.486], [6.86, 4.046, 23.547], [2.898, 5.79, 23.935], [1.546, 9.239, 20.092], [0.141, 4.044, 22.175], [9.525, 2.296, 22.454], [7.543, 4.456, 16.619], [2.862, 0.544, 21.976], [5.388, 4.043, 22.165], [2.899, 2.286, 23.94], [0.447, 8.1, 11.063], [9.526, 5.796, 22.45], [5.651, 4.015, 15.948], [0.456, 2.293, 23.991], [5.886, 5.186, 12.505], [8.81, 0.108, 18.095], [6.069, 1.109, 19.174], [1.232, 0.876, 18.667], [3.472, 8.861, 16.721], [2.756, 4.109, 19.609], [9.99, 2.028, 16.786], [8.443, 7.476, 19.786], [5.389, 7.542, 22.156], [4.271, 5.791, 22.461], [2.866, 7.531, 21.976], [8.147, 2.299, 23.919], [5.333, 7.654, 19.385], [3.649, 0.008, 17.916], [4.108, 6.024, 20.263], [1.608, 7.541, 23.561], [1.606, 4.04, 23.567], [8.116, 4.045, 21.962], [1.512, 5.675, 19.975], [2.371, 7.348, 20.023], [8.116, 0.549, 21.962], [6.856, 0.546, 23.545], [2.091, 7.84, 15.384], [2.972, 0.336, 19.738], [8.147, 9.296, 23.912], [5.533, 2.296, 17.717], [9.27, 5.75, 20.398], [7.749, 0.407, 19.823], [2.863, 4.033, 21.983], [0.457, 9.293, 23.988], [4.273, 9.292, 22.453], [6.607, 3.836, 18.49], [1.608, 0.541, 23.563], [10.317, 0.052, 15.487], [0.144, 7.546, 22.167], [8.074, 4.155, 19.832], [5.708, 9.295, 23.975], [8.148, 5.799, 23.914], [4.157, 9.139, 20.342], [8.118, 7.543, 21.959], [3.589, 2.257, 20.198], [6.855, 6.304, 19.553], [5.386, 0.545, 22.16], [0.053, 9.7, 18.815], [1.276, 0.968, 16.61], [7.313, 2.043, 16.631], [7.61, 9.488, 15.935], [7.318, 6.447, 16.683], [6.54, 7.957, 15.844], [3.822, 1.07, 14.322], [2.839, 0.11, 12.845], [9.314, 9.358, 20.384], [3.816, 6.867, 13.671], [0.795, 8.534, 13.47], [9.077, 4.39, 18.119], [1.149, 3.568, 18.609], [9.899, 7.685, 15.074], [0.862, 5.672, 16.76], [6.444, 2.453, 12.622], [0.514, 7.488, 16.439], [8.575, 0.7, 15.986], [4.76, 8.43, 15.173], [3.297, 7.55, 18.267], [3.732, 3.801, 15.811], [5.508, 0.412, 13.927], [3.402, 5.452, 15.269], [8.056, 0.934, 14.111], [8.722, 2.276, 20.213], [0.143, 3.896, 16.992], [6.703, 7.001, 14.175]]}, "structure_after_r2SCAN": {"cell_angstrom": [10.5, 10.5, 29.0], "elements": "O O O O O Si Si O Si Si Si O Si Si O O O Si O Si Si O O Si Si Si O O O O O Si O O O O O O O O Si O O O Si O O O O O O O O Si O O O Si Si O Si Si Si O Si O Si O O O O O Hf O O O Hf O Hf O O O O O O O Hf O O O Hf Hf O O O O Hf O O O O O O Hf Hf O Hf O Hf O O Hf O O Hf Hf O O Hf O Hf O Hf O Hf O Hf O O Hf O Hf O O Hf O O O O O O O Hf Hf O O O Ta Ta O O Ca Ca O O O O O Ta Ta O O Ta O O O O Ta O", "tags": "1010110000001111001011010011000100110011101000010101110010110100101101102112222212121122122122212121111111122221112221122112111222121212212112111111111111111111111111111", "positions_angstrom": [[9.954, 5.921, 11.537], [6.463, 9.793, 5.009], [7.802, 6.492, 12.213], [7.145, 3.904, 5.39], [7.775, 4.032, 11.647], [9.285, 0.815, 8.753], [5.062, 9.721, 5.847], [4.737, 3.018, 5.933], [2.286, 0.317, 5.927], [1.471, 7.931, 7.196], [6.609, 5.971, 8.282], [3.157, 4.156, 7.663], [0.949, 6.455, 11.118], [6.252, 6.485, 12.586], [1.224, 8.208, 8.74], [2.533, 2.21, 14.181], [5.326, 6.929, 7.908], [5.747, 4.28, 6.125], [1.712, 6.436, 12.513], [3.699, 2.698, 7.123], [0.661, 9.189, 9.868], [5.428, 3.308, 10.472], [3.79, 0.089, 5.291], [6.241, 3.61, 11.836], [8.681, 3.822, 5.958], [6.807, 9.943, 8.276], [9.782, 9.966, 9.528], [4.063, 9.295, 10.656], [4.597, 8.189, 5.737], [6.177, 4.528, 7.676], [0.676, 4.201, 8.302], [4.166, 2.504, 9.879], [8.748, 3.639, 7.578], [8.982, 10.395, 5.07], [2.791, 3.018, 18.015], [7.011, 5.937, 9.872], [1.889, 9.407, 6.638], [8.011, 6.479, 7.561], [9.775, 2.171, 9.499], [7.649, 0.773, 8.717], [2.125, 4.448, 8.949], [4.516, 2.015, 8.342], [0.807, 2.209, 16.261], [9.978, 0.842, 7.286], [9.97, 1.032, 5.67], [5.452, 10.163, 7.386], [8.366, 7.775, 5.247], [2.789, 3.385, 9.988], [2.732, 6.909, 6.943], [1.723, 10.375, 10.169], [0.962, 0.732, 5.063], [3.868, 1.298, 10.9], [3.436, 1.018, 16.258], [3.03, -0.058, 11.102], [9.45, 2.54, 5.311], [2.49, 1.681, 6.8], [5.529, 7.602, 11.681], [7.912, 9.303, 5.588], [5.626, 9.056, 10.988], [6.483, 9.097, 9.613], [9.066, 6.73, 6.302], [8.37, 5.44, 10.954], [4.341, 6.862, 6.598], [4.889, 5.607, 5.693], [6.187, 0.728, 13.238], [9.337, 5.275, 5.62], [9.748, 3.644, 8.808], [6.284, 10.178, 11.99], [0.046, 7.358, 6.632], [1.822, 5.786, 9.886], [9.16, 4.77, 9.715], [7.828, 9.237, 7.222], [8.319, 8.497, 22.564], [8.226, 3.519, 15.773], [0.216, 8.425, 17.408], [-1.068, -0.253, 22.285], [5.65, 6.746, 23.656], [4.499, 1.496, 24.095], [3.06, 1.495, 22.575], [1.691, 8.488, 24.037], [1.701, -0.684, 15.332], [-0.753, 4.997, 24.101], [5.751, 8.187, 19.927], [4.5, 5.0, 24.095], [8.716, 7.049, 18.33], [4.447, 7.695, 17.556], [5.651, 3.247, 23.661], [1.69, 4.991, 24.049], [0.388, 8.453, 20.214], [-1.068, 3.245, 22.288], [8.316, 1.497, 22.567], [6.533, 3.753, 16.742], [1.654, -0.255, 22.09], [4.179, 3.245, 22.279], [1.69, 1.487, 24.054], [0.517, 8.109, 11.073], [8.318, 4.997, 22.564], [4.617, 3.305, 16.102], [-0.753, 1.494, 24.104], [5.515, 4.988, 12.482], [7.705, -0.58, 18.27], [4.943, 0.351, 19.254], [0.095, 0.116, 18.826], [2.369, 8.08, 16.743], [1.661, 3.356, 19.757], [9.061, 1.287, 16.968], [7.299, 6.716, 19.894], [4.181, 6.743, 22.269], [3.062, 4.993, 22.574], [1.657, 6.733, 22.089], [6.938, 1.5, 24.033], [4.205, 6.934, 19.408], [2.338, -0.719, 17.926], [2.978, 5.264, 20.369], [0.399, 6.742, 23.674], [0.397, 3.242, 23.68], [6.907, 3.247, 22.076], [0.394, 4.931, 20.097], [1.266, 6.596, 20.09], [6.907, -0.249, 22.076], [5.648, -0.253, 23.658], [0.97, 7.063, 15.528], [1.81, -0.434, 19.844], [6.938, 8.497, 24.025], [4.529, 1.627, 17.834], [8.093, 4.983, 20.517], [6.595, -0.388, 19.947], [1.654, 3.234, 22.096], [-0.752, 8.494, 24.102], [3.064, 8.493, 22.567], [5.56, 3.159, 18.651], [0.399, -0.257, 23.676], [9.354, -0.731, 15.771], [-1.065, 6.747, 22.28], [7.052, 3.318, 19.934], [4.499, 8.497, 24.088], [6.939, 5.0, 24.028], [2.981, 8.359, 20.428], [6.909, 6.744, 22.073], [2.449, 1.468, 20.341], [5.731, 5.638, 19.446], [4.177, -0.253, 22.273], [-1.074, 8.954, 18.918], [0.399, 0.177, 16.753], [6.343, 1.431, 16.807], [6.571, 8.948, 16.083], [6.173, 5.746, 16.562], [5.535, 7.398, 15.932], [2.999, 0.438, 14.402], [2.56, -0.205, 12.641], [8.171, 8.582, 20.489], [3.369, 5.961, 13.749], [-0.366, 7.282, 13.484], [8.047, 3.638, 18.231], [0.082, 2.785, 18.771], [8.773, 6.83, 15.242], [-0.138, 4.93, 16.943], [6.133, 2.288, 12.782], [-0.58, 6.727, 16.59], [7.656, 0.074, 16.177], [3.743, 7.719, 15.222], [2.243, 6.782, 18.325], [2.683, 3.121, 15.974], [4.842, 0.314, 14.044], [2.435, 4.772, 15.368], [7.378, 0.522, 14.323], [7.655, 1.466, 20.369], [-0.862, 3.153, 17.121], [5.881, 6.882, 14.108]]}, "run_times": ["melt and quench of 2 cells with the learned potential PET-MAD, 64 runs (169 atoms): 2,121 to 4,996 s each on 4 vCPUs (AMD EPYC, Intel Xeon).", "r²SCAN relaxation, 128 runs (169 atoms): 104 to 1,045 s each on 16 vCPUs (AMD EPYC, Intel Xeon).", "HSE06 single point, 4 runs (169 atoms): 406 to 755 s each on 16 vCPUs (AMD EPYC)."]}